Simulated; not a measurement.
{"formula": "CsRbSiTeSeS", "space_group": "C2/m", "property": "orbital make-up of the electronic states", "method": {"name": "r²SCAN+rVV10, with Löwdin's projections of the states", "program": "our DFT code", "known_error": "In our tests on 61 crystals, our DFT code and VASP agreed within 0.05 eV on a centre and 1 point on a share nine times in ten, but another choice of orbitals often changes a share by 10 to 60% of itself, and typically moves a centre by 0.1 eV, or by 0.3 for an early metal's d and 0.7 for a metal's p."}, "notes": ["Our DFT code projects the states on free atoms' orbitals, made orthogonal by Löwdin's method, and our own script averages over energy, so counts and shares are approximate.", "A shell's centre is the mean energy of the middle 80% of its filled states, over all its element's atoms, and its marks are the means around their 10% and 90% points. Its count includes its share of the bonds, so a formally empty shell has one too.", "Energies are from the valence-band top, and states are counted down to −17 eV. A shell may have gaps between its marks, so its centre is a mean and needn't be a level. Weight in a distant band can pull a mark far out, and the centre too.", "The shares of the highest filled and the lowest empty state are means over any states that are degenerate with them. Those within 0.3 eV can differ, since a flatter band nearby can outweigh that state.", "The empty d shell of Cs isn't projected on, so the other atoms' shares take in part of that weight.", "These states are calculated without spin–orbit coupling, which would split Cs 5p, Rb 4p, Se 4p and Te 5p.", "The remaining notes are on the crystal's structure and ground state.", "The gap in r²SCAN+rVV10 is typically 20 to 30% too narrow, by our tests."], "caution": "Some of these results are doubtful; see the notes after them.", "values": {"filled_shells": {"Cs 5p": {"electrons_per_atom": 6.0, "centre_eV": -8.16, "lower_mark_eV": -8.3, "upper_mark_eV": -8.0}, "Rb 4p": {"electrons_per_atom": 6.0, "centre_eV": -10.74, "lower_mark_eV": -10.9, "upper_mark_eV": -10.4}, "Si 3p": {"electrons_per_atom": 2.3, "centre_eV": null, "lower_mark_eV": null, "upper_mark_eV": -2.4}, "Te 5s": {"electrons_per_atom": 1.8, "centre_eV": -9.75, "lower_mark_eV": -10.9, "upper_mark_eV": -5.8}, "Te 5p": {"electrons_per_atom": 4.8, "centre_eV": -0.96, "lower_mark_eV": -3.6, "upper_mark_eV": -0.2}, "Se 4p": {"electrons_per_atom": 4.9, "centre_eV": -1.56, "lower_mark_eV": -4.4, "upper_mark_eV": -0.5}, "S 3p": {"electrons_per_atom": 4.7, "centre_eV": -3.25, "lower_mark_eV": -6.5, "upper_mark_eV": -1.1}}, "shares_within_0.3_eV_of_the_valence_band_top_percent": {"Te 5p": 75, "Se 4p": 14, "S 3p": 7, "Si 3p": 1, "the rest": 4}, "shares_within_0.3_eV_of_the_conduction_band_bottom_percent": {"S 3p": 19, "Te 5p": 11, "Si 3p": 10, "Se 4p": 5, "the rest": 55}, "shares_of_the_highest_filled_state_percent": {"Te 5p": 89, "S 3p": 9, "Si 3p": 1, "the rest": 2}, "shares_of_the_lowest_empty_state_percent": {"S 3p": 20, "Si 3p": 12, "Te 5p": 6, "Se 4p": 3, "the rest": 59}}, "structure": {"cell": {"a": 14.245, "b": 7.263, "c": 10.451, "beta": 127.37}, "sites": [["Cs", "4i", 0.2294, 0, 0.8413], ["Rb", "4i", 0.4257, 0, 0.642], ["Si", "4i", 0.1109, 0, 0.1705], ["Te", "4i", 0.1033, 0, 0.3991], ["Se", "4i", 0.2903, 0, 0.2334], ["S", "4g", 0, 0.2232, 0]], "relaxed_in": "r²SCAN+rVV10", "starting_structure": "a calculated one from the Open Quantum Materials Database"}, "ground_state": {"method": "r²SCAN+rVV10", "program": "our DFT code", "energy_above_hull_meV_per_atom": 4, "magnetic_order": "none"}, "notes_on_the_results": {"notes": ["Part of Si 3p lies far down, among the s bands, which pull its lower mark down to −13.0 eV, and can pull its centre too, which comes out at −5.90 eV, so neither is given as a value.", "The highest energy at which Cs 5p holds most of the states is −7.98 eV, and the next band begins 0.80 eV above that. The highest energy at which Rb 4p holds most of the states is −10.63 eV, and the next band begins 0.25 eV above that.", "The rest of the states lies in shells that aren't named, such as most elements' outer s, or in no orbital, as between the atoms. At the conduction-band bottom it is so large that the named shells are a poor description. Most metals' empty p shells aren't projected on, so their neighbours' counts and shares take in part of that weight."]}, "run_times": {"this_property": ["Our DFT code, r²SCAN+rVV10 single point with density of states (12 atoms, 4×4×4 k-mesh, 9×9×9 k-mesh for the density of states): 72 s on 16 vCPUs (Intel Xeon)."]}}